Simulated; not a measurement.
{"formula": "Ba2ScNbO6", "space_group": "Fm-3m", "property": "lattice thermal conductivity", "of": {"temperature_K": 300}, "method": {"name": "the phonons' Boltzmann equation with three-phonon, four-phonon and isotope scattering, and wave-like tunnelling between branches, on forces from r²SCAN", "program": "The DFT code, phono3py 4.13 and FourPhonon 1.3, with our own scripts for the force constants", "known_error": "In our test of r²SCAN near 300 K on 44 crystals that are bonded in three dimensions, it lay typically 13% above single crystals' measured values and 50% above polycrystals', and one in ten was off by a factor of 2."}, "notes": ["The crystal is taken as perfectly ordered, and any mixing of its elements on one kind of site, as in a solid solution, would usually lower the conductivity, and greatly if their masses differ widely.", "The conductivity is a mean over directions, for the perfect lattice as it is at 0 K, whether or not that survives to this temperature.", "The force constants were fitted to the forces in 52 randomly displaced supercells, with Born charges found by perturbation theory with r²SCAN.", "The strongest bonds set the cubic forces' share, which says little of a loosely held atom.", "The carriers' medians are weighted by the heat that each mode carries, and that of the free path needn't be the product of the other two. These medians follow whichever modes still carry the heat, so more scattering can raise them.", "Branches are counted from the lowest at each wavevector.", "The phonons' mesh has 729 wavevectors, and a listed mode's share of the heat is that of all its equivalent wavevectors together. The modes nearest Γ also stand for the longer waves that the mesh misses, so their shares, and those of the lowest frequencies, depend on the mesh.", "Tunnelling between branches is in the conductivity, and is left out of the shares of the heat and of the medians.", "The grains' walls are taken to scatter every phonon.", "Wavevectors q are in the reciprocal axes of the conventional cell.", "The remaining notes are on the crystal's structure and ground state.", "In a wide-gap oxide of Ti, V, Nb, Ta, Mo or W, the gap in r²SCAN is typically 0 to 15% below the measured edge of absorption, by our tests."], "structure": {"cell": {"a": 8.238}, "sites": [["Ba", "8c", 0.25, 0.25, 0.25], ["Sc", "4a", 0, 0, 0], ["Nb", "4b", 0.5, 0.5, 0.5], ["O", "24e", 0.2571, 0, 0]], "relaxed_in": "r²SCAN", "starting_structure": "a calculated one from the Materials Project"}, "values": {"conductivity_W_per_m_K": 7.0, "isotopically_pure_conductivity_W_per_m_K": 7.0, "conductivity_in_100_nm_grains_W_per_m_K": 5.0, "frequency_below_which_heat_is_carried_in_100_nm_grains_cm-1": {"50%": 154, "90%": 314}, "percent_of_heat_by_the_lowest_three_branches_in_100_nm_grains": 40, "lattice_thermal_diffusivity_mm2_per_s": 2.9, "isochoric_heat_capacity_MJ_per_m3_K": 2.43, "heat_carriers": {"median_free_path_nm": 15, "median_speed_km_per_s": 3.4, "median_lifetime_ps": 6.2, "percent_of_heat_capacity_that_carries_half_the_heat": 1.3}, "frequency_below_which_heat_is_carried_cm-1": {"50%": 82, "90%": 292}, "percent_of_heat_by_frequency_cm-1": {"0 to 50": 19, "50 to 100": 38, "100 to 150": 7, "150 to 200": 15, "200 to 250": 7, "250 to 300": 7, "300 to 350": 4, "over 350": 4}, "percent_of_heat_by_branch": {"1": 15, "2": 18, "3": 24, "4": 1, "5": 1, "6": 2, "7 to 30": 40}, "modes_that_carry_the_most_heat": [{"branch": 3, "at": "q = (1/9, 1/9, 1/9)", "equivalent_wavevectors": 8, "frequency_cm-1": 52, "speed_km_per_s": 6.4, "lifetime_ps": 37, "percent_of_heat": 13.7}, {"branch": 2, "at": "q = (2/9, 0, 0)", "equivalent_wavevectors": 6, "frequency_cm-1": 35, "speed_km_per_s": 3.6, "lifetime_ps": 44, "percent_of_heat": 3.6}, {"branch": 1, "at": "q = (2/9, 0, 0)", "equivalent_wavevectors": 6, "frequency_cm-1": 35, "speed_km_per_s": 3.6, "lifetime_ps": 44, "percent_of_heat": 3.6}, {"branch": 3, "at": "q = (2/9, 0, 0)", "equivalent_wavevectors": 6, "frequency_cm-1": 59, "speed_km_per_s": 5.9, "lifetime_ps": 16, "percent_of_heat": 3.6}, {"branch": 1, "at": "q = (1/9, 1/9, 1/9)", "equivalent_wavevectors": 8, "frequency_cm-1": 30, "speed_km_per_s": 3.7, "lifetime_ps": 28, "percent_of_heat": 3.4}, {"branch": 2, "at": "q = (1/9, 1/9, 1/9)", "equivalent_wavevectors": 8, "frequency_cm-1": 30, "speed_km_per_s": 3.7, "lifetime_ps": 28, "percent_of_heat": 3.4}, {"branch": 2, "at": "q = (2/9, 2/9, 0)", "equivalent_wavevectors": 12, "frequency_cm-1": 48, "speed_km_per_s": 3.3, "lifetime_ps": 29, "percent_of_heat": 3.4}, {"branch": 3, "at": "q = (1/3, 1/9, 1/9)", "equivalent_wavevectors": 24, "frequency_cm-1": 90, "speed_km_per_s": 4.3, "lifetime_ps": 8.4, "percent_of_heat": 3.0}], "heat_capacity_weighted_anharmonic_linewidth_percent_of_frequency": 2.2, "cubic_forces_at_classical_thermal_displacements_percent_of_harmonic": 14, "four_phonon_percent_of_heat_carrying_phonons_scattering": 8, "tunnelling_percent_of_conductivity": 7}, "ground_state": {"method": "r²SCAN", "program": "dft", "energy_above_hull_meV_per_atom": 0, "magnetic_order": "none"}, "notes_on_the_results": {"notes": ["The conductivity would be 9% higher without four-phonon scattering, and 1% lower in the relaxation-time approximation.", "Our own correction for the longest sound waves, which phono3py's mesh samples poorly, gives 13% of the conductivity.", "Tunnelling isn't calculated again for the mean values without four-phonon scattering, with one isotope of each element and in grains, but is held at 0.50 W/(m K).", "By the fitted force constants, the lowest optical mode at Γ is 112 cm⁻¹, with 100% of its kinetic energy on O; and the lowest mode of the waves that double the cell, at L, is 90 cm⁻¹, moving the atoms mostly across the wavevector, with 89% of its kinetic energy on Ba.", "A separate calculation of its harmonic spectrum, by frozen waves, found no imaginary mode at its own wavevectors."]}, "run_times": {"this_property": ["Drawing of randomly displaced supercells: 1 s on 4 vCPUs (AMD EPYC).", "r²SCAN single point, 34 runs: from 13 s (30 atoms, 9 k-points) to 36 s (40 atoms, 12 k-points) on 4 vCPUs (AMD EPYC), summing to 14 min.", "r²SCAN single point, 22 runs (50 atoms): from 8 s (2×2×2 k-mesh) to 17 s (9 k-points) on 16 vCPUs (AMD EPYC), summing to 4.1 min.", "r²SCAN DFPT permittivity and Born charges with their ground state (10 atoms, 4×4×4 k-mesh, further k-points of its own for the field's response): 14 s on 4 vCPUs (AMD EPYC).", "phono3py and FourPhonon, phonon Boltzmann transport with three-phonon scattering and randomly sampled four-phonon processes, after a fit of force constants to given forces (10 atoms, 729 three-phonon q-points): 50 s on 16 vCPUs (AMD EPYC).", "Together these used 2.3 vCPU-hours."]}}